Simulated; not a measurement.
{"formula": "Sr2Rh2Sn", "space_group": "C2/c", "property": "Bader charges", "method": {"name": "r²SCAN, with Bader's analysis of the density", "program": "our DFT code", "known_error": "In our tests on over 100 crystals, our DFT code's and VASP's mean charges of an element differed by 0.01 e in the median, and by about 0.3 e at most, in perchlorates, where our DFT code's match a calculation with all the electrons."}, "notes": ["A Bader charge is not an oxidation state: in a salt it's usually smaller, and in an alloy it also counts how the atoms share the space.", "Our own script averages the atoms' charges, and gives any maximum of the density on a bond between two like atoms of a non-metal or metalloid to those atoms.", "Electrons between the atoms, as in an electride, count as an atom's unless the density has a maximum there.", "The values leave out spin–orbit coupling."], "values": {"mean_charges_e": {"Sr": 1.3, "Rh": -1.18, "Sn": -0.23}, "mean_basin_volumes_Å3": {"Sr": 19.6, "Rh": 27.4, "Sn": 28.5}}, "structure": {"cell": {"a": 10.276, "b": 6.081, "c": 8.066, "beta": 103.13}, "sites": [["Sr", "8f", 0.146, 0.1366, 0.1439], ["Rh", "8f", 0.1394, 0.3532, 0.5061], ["Sn", "4e", 0, 0.6038, 0.25]], "relaxed_in": "r²SCAN", "starting_structure": "a calculated one from the Alexandria database"}, "ground_state": {"method": "r²SCAN", "program": "our DFT code", "energy_above_hull_meV_per_atom": 0, "magnetic_order": "none"}, "run_times": {"this_property": ["Our DFT code, r²SCAN single point with Bader charges (10 atoms, 384 k-points): 17 s on 16 vCPUs (AMD EPYC)."]}}